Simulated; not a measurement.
{"formula": "Rb2CuF4", "space_group": "Cmce", "property": "magnetic ground state among collinear orders", "method": {"name": "r²SCAN+U (U = 3 eV on Cu)", "program": "dft", "known_error": "It can choose the wrong order, or give one to a crystal that really has none, and on three antiferromagnets of divalent Cu in our tests, r²SCAN with a U made the strongest coupling 1.3 to 1.9 times the measured one. Its competing phases and elements may have used any of our builds. Put on one zero, their energies agreed within 0.13 meV per atom in nine of ten, but about one magnetic run in fifty ended in another state."}, "notes": ["The moments are spins alone, and a site's is that within a sphere whose radius is about 0.4 of its atom's shortest bond.", "A label such as F1 counts that element's sites, in the structure's order.", "In our tests on five chlorides and bromides, the gap in r²SCAN with a U was up to 1.5 eV too narrow. We have tested no fluoride, whose gap may be several eV too narrow."], "caution": "Some of these results are doubtful; see the notes after them.", "structure": {"cell": {"a": 13.308, "b": 5.985, "c": 5.985}, "sites": [["Rb", "8d", 0.3569, 0, 0], ["Cu", "4a", 0, 0, 0], ["F", "8d", 0.1457, 0, 0], ["F", "8f", 0, 0.2258, 0.2258]], "relaxed_in": "r²SCAN+U (U = 3 eV on Cu)", "starting_structure": "a guess, made by putting other elements into another crystal's structure, and relaxing or resizing it with learned potentials"}, "values": {"magnetic_order": "ferromagnetic", "kind_of_order_is_decided_in_this_method": false, "net_moment_μB_per_formula_unit": 1.0, "magnetisation_T": 0.098, "site_moments_μB": {"Cu": 0.79, "F1": 0.05, "F2": 0.05}, "list_of_orders": [{"order": "parallel spins", "energy_meV_per_magnetic_atom": 0}, {"order": "spins opposed in none of the Cu–Cu pairs at 4.23 Å and all at 7.30 Å", "energy_meV_per_magnetic_atom": 0.0}, {"order": "spins opposed in 1/4 of the Cu–Cu pairs at 4.23 Å and 1/4 at 7.30 Å", "energy_meV_per_magnetic_atom": 1.7}, {"order": "spins opposed in half of the Cu–Cu pairs at 4.23 Å and half at 7.30 Å", "energy_meV_per_magnetic_atom": 3.4}, {"order": "spins opposed in all of the Cu–Cu pairs at 4.23 Å and half at 7.30 Å", "energy_meV_per_magnetic_atom": 6.9}]}, "ground_state": {"method": "r²SCAN+U", "program": "dft", "energy_above_hull_meV_per_atom": 0}, "notes_on_the_results": {"notes": ["By their coarse meshes of k-points, the list's energies can be several meV off.", "The magnetic order is undecided, since the lowest states are too close to rank with confidence. One of them has opposed spins and no net moment, and the values are for another. The pairs that F bridges at over 140° are Cu–F–Cu at 4.23 Å (180°).", "This is the lowest state found from ten collinear starts. The list's distances and energies, per Cu, are from rougher runs with fewer k-points, on the structure relaxed from parallel spins. With the full k-points, and relaxed only where that promised a gain, the best other state lies within 0.1 meV per Cu of it. In the rougher runs, an opposed order at +1.7 meV per Cu has a gap in r²SCAN+U that is 0.07 eV narrower than parallel spins'. The list leaves out further states, from +3.4 up.", "The electrons with a U may settle in several states, and this is the lowest that a search found in this cell."]}}